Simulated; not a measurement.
{"material": "P6₃/mmc Ta₂AlC(0001) on P2₁3 CoSi(111)", "family": "joints between two conductors", "design": {"substrate": "CoSi", "film": "Ta2AlC", "fit": 1}, "method": "One abrupt interface between two stoichiometric slabs in vacuum, at 0 K, with the film strained to the substrate. Indices are on the axes of each space group's standard setting. Each crystal was relaxed beforehand in r²SCAN+rVV10 in VASP. The learned potential PET-MAD ranked its faces and endings, and with D3 chose the arrangement, and but for magnetic metals and some other magnets set the film's thinning and inner displacements and each slab's far face, which DFT holds as they are. r²SCAN+rVV10 in our DFT code (PAW, 480 eV, dipole correction) relaxed up to 6 Å on each side of the interface, and the same atoms of each slab alone, for up to three pairs of endings. The values are those of the pair with the highest work of separation less the cost of its two cuts, which is the potential's less what the bare slabs gain in DFT.", "check_against_measurements": {"summary": "The works were compared with published values for 30 pairs. The 6 pairs of solid elements, whose values rest on estimated surface energies, were 0.27 J/m² off (root mean square), but the 24 of a metal on a carbide, nitride or boride, mostly measured as liquid drops and then raised by 28% (the median by which the solid metals' calculated surface energies exceed their liquids' measured surface tensions), were 1.3 J/m² too high on average, and their differences hardly beat predicting none (1.15 against 1.26 J/m²). The work functions of 41 faces, nearly all of elements, were 0.31 eV off, and 0.11 eV too low on average. Works between other compounds, and the distance, are unchecked. About a fifth of the library was added after this comparison: most of its magnets, ordered alloys and semimetals, every crystal of over 24 atoms, and those with Pr, Nd or a noble gas.", "properties": {"work of separation": {"bar": "missed, with an error in a change of 1.18 J/m², against a bar of 0.45 and 1.44 for predicting no change", "least_change_taken_as_resolved": "1.45 J/m²"}, "contact potential": {"bar": "missed, with an error in a change of 0.41 eV, against a bar of 0.30 and 0.82 for predicting no change", "least_change_taken_as_resolved": "0.45 eV"}}}, "warnings": ["Nothing tests how far the two crystals would react in time, or whether this interface could be grown. Other faces, endings or oxygen contents can give very different values."], "substrate": {"formula": "CoSi", "space_group": "P2_13", "lattice_lengths_A": [4.376, 4.376, 4.376], "face": "(111)", "cells_in_the_ending": 1, "outer_planes_before_relaxing": "Si, Co₃ at 0.8 Å, Si₃ at 1.6 Å, CoSi at 2.4 Å", "on_the_relaxed_bare_face": "each element's outermost atom lies at a depth of 0.0 Å for Si and 0.9 Å for Co", "bare_work_function_eV": 5.11}, "film": {"formula": "Ta2AlC", "space_group": "P6_3/mmc", "lattice_lengths_A": [3.068, 3.068, 13.912], "face": "(0001)", "cells_in_the_ending": 1, "outer_planes_before_relaxing": "Ta, C at 1.3 Å, Ta at 2.5 Å", "on_the_relaxed_bare_face": "each element's outermost atom lies at a depth of 0.0 Å for Ta, 1.2 Å for C and 4.7 Å for Al", "note": "The lattice lengths are the unstrained crystal's, and the bare levels the strained film's.", "bare_work_function_eV": 5.12}, "fit": "4 cells of Ta₂AlC(0001) on 1 of CoSi(111), with [1-210] along [10-1], in 33.2 Å² and 72 atoms; the film is strained by +0.9% and +0.9% in the plane and −0.3% along its normal", "values": {"work_of_separation_J_per_m2": 5.22, "shortest_distance_across_A": 2.54, "contact_potential_eV": 0.01}, "standard_errors": {"work_of_separation_J_per_m2": 0.01, "contact_potential_eV": 0.09}, "definitions": {"work_of_separation_J_per_m2": "The energy to part the interface into two relaxed slabs, with the film still strained.", "shortest_distance_across_A": "The shortest distance between an atom of the substrate and one of the film.", "contact_potential_eV": "The film's work function less the substrate's, on the bare faces that join.", "standard_errors": "Rough allowances for tied endings, a field in a slab, charge in r²SCAN's bands or a semimetal's gap on the k-mesh. They aren't statistical, and leave out the method's own error."}, "search": ["the learned potential PET-MAD, with D3's dispersion, relaxed 64 placings of 4 pairs of endings, and has a work of separation of 5.38 J/m² for this one", "CoSi ends, before relaxing and in one cell of its face, in Si, Co₃ at 0.8 Å, Si₃ at 1.6 Å, CoSi at 2.4 Å", "Ta₂AlC ends, before relaxing and in one cell of its face, in Ta, C at 1.3 Å, Ta at 2.5 Å"], "other_endings": ["in the same DFT with CoSi ending in Co₃, Si₃ at 0.8 Å, CoSi at 1.6 Å, Co₃ at 2.5 Å, which ranks 0.11 J/m² behind: contact potential +0.19 eV and work of separation 5.24 J/m², with a bare work function of 4.93 eV for CoSi and Ta–Co nearest across (its joined cell's furthest atom, of Si, moved 0.08 Å)", "in the same DFT with CoSi ending in Co₃, Si₃ at 0.8 Å, CoSi at 1.6 Å, Co₃ at 2.5 Å and Ta₂AlC ending in Al, Ta at 2.2 Å, which ranks 1.36 J/m² behind: contact potential −0.64 eV and work of separation 4.07 J/m², with a bare work function of 4.93 eV for CoSi, a bare work function of 4.29 eV for Ta₂AlC and Al–Co nearest across (its joined cell's furthest atom, of Al, moved 0.22 Å)", "another pair of endings ties with the first, in this ranking or in the potential's alone, so its values could have come first"], "bonding": "shortest distance across 2.54 Å (Ta–Si, the film's atom first); contacts within 1.17 times their covalent radii and 0.7 Å of both atoms' shortest: Ta–Si 18.1 per nm² at 2.54–3.06 Å, Ta–Co 18.1 per nm² at 2.67–2.71 Å", "structure": {"cell_A": [[6.188, 0.0, 0.0], [-3.094, 5.359, 0.0], [0.0, 0.0, 38.4]], "symbols": "Co Si Si Si Co Co Co Si Co Si Si Si Co Co Co Si Co Si Si Si Co Co Co Si Co Si Si Si Co Co Co Si Co Si Si Si Co Co Co Si Al Ta C Ta Al Ta C Ta Al Ta C Ta Al Ta C Ta Al Ta C Ta Al Ta C Ta Al Ta C Ta Al Ta C Ta", "substrate_atoms": 40, "positions_from_the_learned_potential_A": [[3.1, 1.79, 6.59], [-0.62, 5.09, 7.1], [-1.0, 2.28, 7.09], [1.62, 3.35, 7.1], [3.78, 3.97, 7.91], [0.86, 1.29, 7.91], [4.64, 0.1, 7.91], [3.09, 1.79, 8.71], [0.0, 3.57, 8.95], [-0.58, 1.45, 9.62], [2.13, 4.13, 9.62], [-1.55, 5.14, 9.62], [3.74, 0.38, 10.42], [3.99, 3.05, 10.42], [1.55, 1.93, 10.42], [-0.0, 3.57, 11.2], [-3.09, 5.36, 11.46], [2.51, 3.24, 12.15], [2.13, 0.56, 12.15], [4.64, 1.56, 12.15], [0.64, 2.16, 12.92], [0.9, 4.84, 12.92], [-1.55, 3.72, 12.92], [6.19, 0.0, 13.74], [3.09, 1.79, 13.97], [-0.6, 5.05, 14.65], [-0.98, 2.32, 14.65], [1.57, 3.35, 14.65], [3.73, 3.95, 15.45], [0.9, 1.25, 15.45], [4.65, 0.15, 15.45], [3.09, 1.79, 16.26], [-0.0, 3.57, 16.28], [-0.58, 1.46, 17.24], [2.12, 4.13, 17.24], [-1.54, 5.14, 17.24], [3.77, 0.39, 18.0], [3.97, 3.07, 17.99], [1.55, 1.91, 18.0], [-0.01, 3.58, 18.42], [3.07, 3.58, 31.81], [3.07, 1.79, 29.6], [1.52, 2.69, 28.36], [3.07, 3.58, 27.1], [3.07, 1.8, 24.89], [3.07, 3.58, 22.68], [1.51, 2.68, 21.43], [3.08, 1.8, 20.19], [1.53, 0.9, 31.81], [-1.57, 4.47, 29.6], [6.16, 0.01, 28.36], [1.52, 0.9, 27.1], [-1.57, 4.47, 24.89], [1.53, 0.91, 22.68], [6.17, 0.01, 21.44], [-1.56, 4.53, 20.19], [-0.02, 3.58, 31.81], [-0.03, 1.79, 29.6], [4.62, 2.69, 28.36], [-0.03, 3.58, 27.1], [-0.03, 1.8, 24.89], [-0.02, 3.58, 22.69], [-1.56, 2.71, 21.43], [-0.07, 1.77, 20.19], [4.62, 0.9, 31.81], [1.52, 4.47, 29.6], [3.07, 0.01, 28.36], [4.62, 0.9, 27.1], [1.52, 4.47, 24.89], [4.61, 0.91, 22.68], [-0.0, 5.35, 21.43], [1.57, 4.45, 20.2]], "relaxed_positions_A": [[3.1, 1.79, 6.59], [-0.62, 5.09, 7.1], [-1.0, 2.28, 7.09], [1.62, 3.35, 7.1], [3.78, 3.97, 7.91], [0.86, 1.29, 7.91], [4.64, 0.1, 7.91], [3.09, 1.79, 8.71], [0.0, 3.57, 8.95], [-0.58, 1.45, 9.62], [2.13, 4.13, 9.62], [-1.55, 5.14, 9.62], [3.74, 0.38, 10.42], [3.99, 3.05, 10.42], [1.55, 1.93, 10.42], [-0.0, 3.57, 11.2], [-3.09, 5.36, 11.46], [2.51, 3.24, 12.15], [2.13, 0.56, 12.15], [4.64, 1.56, 12.15], [0.64, 2.16, 12.92], [0.9, 4.84, 12.92], [-1.55, 3.72, 12.92], [6.19, -0.0, 13.75], [3.09, 1.79, 13.99], [-0.59, 5.04, 14.66], [-0.98, 2.32, 14.66], [1.57, 3.35, 14.66], [3.73, 3.95, 15.48], [0.9, 1.25, 15.48], [4.65, 0.15, 15.48], [3.09, 1.79, 16.29], [-0.0, 3.57, 16.31], [-0.59, 1.48, 17.25], [2.1, 4.11, 17.26], [-1.52, 5.13, 17.25], [3.8, 0.41, 18.05], [3.94, 3.08, 18.05], [1.54, 1.87, 18.05], [-0.0, 3.58, 18.45], [3.08, 3.58, 31.87], [3.07, 1.79, 29.66], [1.53, 2.69, 28.42], [3.07, 3.58, 27.16], [3.07, 1.79, 24.94], [3.08, 3.57, 22.73], [1.51, 2.68, 21.47], [3.07, 1.8, 20.24], [1.53, 0.9, 31.87], [-1.57, 4.47, 29.66], [6.17, 0.01, 28.42], [1.53, 0.9, 27.16], [-1.57, 4.47, 24.94], [1.53, 0.9, 22.72], [6.17, 0.01, 21.49], [-1.57, 4.52, 20.24], [-0.02, 3.58, 31.87], [-0.02, 1.79, 29.66], [4.62, 2.69, 28.42], [-0.02, 3.58, 27.16], [-0.02, 1.79, 24.94], [-0.02, 3.58, 22.72], [-1.56, 2.7, 21.47], [-0.06, 1.77, 20.23], [4.63, 0.9, 31.87], [1.52, 4.47, 29.66], [3.07, 0.01, 28.42], [4.62, 0.9, 27.16], [1.53, 4.47, 24.94], [4.62, 0.9, 22.72], [-0.01, 5.36, 21.47], [1.56, 4.45, 20.25]], "largest_force_eV_per_A": 0.062}, "run_times": ["structure search with the learned potential PET-MAD and D3 (72 atoms): 100 s on 16 vCPUs (Intel Xeon).", "r²SCAN+rVV10 relaxation of a slab in our DFT code, 7 runs (32 to 72 atoms): 56 to 348 s each on 16 vCPUs (AMD EPYC, Intel Xeon).", "r²SCAN+rVV10 single point of a slab in our DFT code, 7 runs (32 to 72 atoms): 30 to 232 s each on 16 vCPUs (AMD EPYC, Intel Xeon)."]}